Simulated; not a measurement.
{"film": "amorphous Ga–Zn oxide (Ga:Zn = 2:1)", "defect": "one added H", "method": "Plane-wave PAW DFT in VASP 6.6.1, with the potentials In_d, Ga_d_GW, Zn, O and H, at 450 eV, in a periodic amorphous cell of about 72 metal atoms, made self-consistent at the one k-point (¼, ¼, ¼). Each run begins with a rough one in PBEsol, which in a charged cell gives a BRMIX warning, as it starts from neutral atoms. Every run is a single point at a structure that r²SCAN relaxed in our DFT code, in a cell that a learned potential had quenched. A defect's structure is a minimum from a search about one site. It needn't be the lowest there, nor its charge the stable one. The cell has one defect for about 100 O, and a uniform background cancels any charge. Its O are matched to the perfect film's by the least movement, which also names any vacant site, and a distance from the defect is from the nearest of that site and its H. r²SCAN and LAK are meta-GGAs, and HSE06 is a screened hybrid. A quadrupole coupling, as NMR sees it, is C_Q = eQV_zz/h, where V_zz is the largest principal value in size of the electric field gradient at the nucleus, with the atoms at rest and no spin. η is that tensor's asymmetry, from 0 to 1, and near 1 the sign of C_Q means little. Q is 2.85783 for ²H, −25.58 for ¹⁷O, 772 for ¹¹⁵In, 107 for ⁷¹Ga and 122 for ⁶⁷Zn, in mb (Pyykkö, Mol. Phys. 116, 1328, 2018), the last good to 8%. The cores are frozen, so their polarisation is left out. The atoms described are any H, any hydroxyl's O, the nearest metal to any H on metal and, where electrons are trapped, the nearby metal or pair of metals whose spheres gain most s electrons in r²SCAN. Beside an H, those must also match the metals that hold the electrons in our DFT code. If that leaves no O or no metal, the most changed one is added, which is that within 4 Å whose 1s level the defect moves most, up or down. In, Ga and Zn count as bonded to O within 2.65, 2.35 and 2.5 Å, and to H within 2.45, 2.2 and 2.25, and H to O within 1.3.", "film's_making": "The film is modelled by 8 cubic, periodic and stoichiometric cells of 168 atoms, with no surface and no hydrogen of their own. A learned potential cooled each from a melt, at 10 K/ps from 1,900 to 700 K, at no pressure. r²SCAN relaxed the cells to zero pressure, though a cube keeps a shear stress of about 1 GPa, and aged them: it put a vacancy (neutral, and +2) or a proton at each O, or a hydride beside each metal atom, relaxed, undid that and relaxed again, and kept any form that was over 0.04 eV lower with no O–O or metal–metal bond. A wider search can still find lower ones. A sputtered or ALD film isn't made so, and its structure may differ.", "known_errors": "Against PySCF's r²SCAN with all electrons in 11 small molecules, the gradients at In, Ga and Zn were on average 10 to 12% too small with the usual potentials, and 2 to 4% with semicore ones, which free the next s and p shells. With either they were about 4% too small at O, and 3% too large at H. In four cells of amorphous InGaZnO₄, semicore potentials raised In's by 10%, Ga's by 9% and Zn's by 4%. No value here is corrected for that. In five defects' cells with the usual potentials, a cutoff of 600 eV or four k-points moved an element's in r²SCAN by under 1% on average. No larger cell was tried, and no second code has repeated a film.", "lab_check": "Against seven measured couplings of Zn, Ga and O in crystalline oxides and hydroxides, r²SCAN's median miss was 20%, which misses our bar of 15%, LAK's 20% and HSE06's 18%. r²SCAN's were 20 to 26% too small at three Ga, 43% at the one Zn, and up to 17% too large at three O. With semicore potentials, which we tried afterwards, its median miss was 18%. We found none at In or H, or in a film.", "series": "Quadrupole couplings: added H atoms in amorphous Ga–Zn oxide (Ga:Zn = 2:1)", "cell": {"name": "cell 7, site 112", "atoms_with_no_defect": "Ga48 Zn24 O96", "side_Å": 12.9, "film's_density_g/cm³": 5.08}, "charge": "−1", "hydrogen_is": "a hydroxyl", "atoms_within_4_Å_of_the_defect_or_described_below,_by_their_numbers_in_this_cell,_xyz_in_Å": "H 168: 0.00 0.00 0.00; O 107: -0.14 -0.51 0.83; O 152: -0.42 -0.38 -2.12; O 106: 0.37 2.29 -0.29; Ga 3: -0.60 -2.25 0.38; Ga 41: 0.69 0.25 2.49; O 95: 2.32 0.22 -1.14; O 123: 2.33 0.50 1.45; Ga 8: 2.25 1.83 -0.11; O 126: 0.84 -2.73 -0.71; Zn 51: -0.93 2.63 1.04; Ga 46: 0.41 -1.96 -2.40; Zn 65: 2.96 -1.01 0.22; O 112: -0.57 1.56 2.66; O 94: -2.20 -2.38 -0.50; Ga 43: -1.94 0.16 -2.89; O 138: -2.88 -0.65 1.93; Zn 62: -3.44 -0.87 0.01; O 119: -3.19 0.41 -1.51; Ga 13: -2.35 0.95 2.71; O 86: -2.82 2.14 1.35; O 91: -0.15 -1.01 3.66; O 118: -0.63 -3.28 1.88; Ga 31: 2.49 0.00 -2.93; O 157: 2.57 -2.55 1.47", "about_this_form": ["A wider search in r²SCAN has since found a lower form at this site and charge.", "Its H is bonded as at charge +1, and metals nearby trap the two further electrons. Except in Ga-rich films with no In, such forms nearly always lie over their site's form at +1 in HSE06, even with the Fermi level at the conduction edge."], "nuclei": [{"nucleus": "²H of atom 168", "is": "a hydroxyl's H", "neighbours_(and_how_many_O_each_metal_has)": "nearest O at 0.979 and 2.19 Å; its O has Ga at 1.86 Å (4 O), Ga at 2.00 Å (5 O)", "C_Q_MHz": {"r²SCAN": 0.254, "LAK": 0.253, "HSE06": 0.255}, "η": {"r²SCAN": 0.09, "LAK": 0.09, "HSE06": 0.09}}, {"nucleus": "¹⁷O of atom 107", "is": "a hydroxyl's O", "neighbours_(and_how_many_O_each_metal_has)": "Ga at 1.86 Å (4 O), Ga at 2.00 Å (5 O); H at 0.979 Å", "from_the_defect_Å": 0.98, "in_the_perfect_film": "Ga at 1.84 Å (4 O), Ga at 1.85 Å (4 O), Ga at 2.02 Å (5 O)", "moved_from_there_Å": 0.13, "in_the_perfect_film_in_r²SCAN": {"C_Q_MHz": 5.71, "η": 0.4}, "C_Q_MHz": {"r²SCAN": 7.59, "LAK": 7.4, "HSE06": 7.72}, "η": {"r²SCAN": 0.64, "LAK": 0.73, "HSE06": 0.61}}, {"nucleus": "⁷¹Ga of atom 8", "is": "a metal with a share of the trapped electrons", "neighbours": "O at 1.91, 1.95 and 2.05 Å; nearest metal Zn at 2.39 Å", "from_the_defect_Å": 2.9, "in_the_perfect_film": "O at 1.81, 1.84, 1.85 and 1.90 Å; nearest metal Zn at 3.11 Å", "moved_from_there_Å": 2.26, "s_electrons_gained_in_r²SCAN": 0.19, "in_the_perfect_film_in_r²SCAN": {"C_Q_MHz": 15.8, "η": 0.56}, "C_Q_MHz": {"r²SCAN": -28.5, "LAK": -29.8, "HSE06": -30.0}, "η": {"r²SCAN": 0.75, "LAK": 0.71, "HSE06": 0.73}}], "other_atoms_within_4_Å": {"columns": "the atom (and its neighbours), its distance from the defect in Å, C_Q in MHz in the perfect film in r²SCAN, the same here in r²SCAN, LAK and HSE06, and η here in r²SCAN", "rows": ["O 152 (Ga2, was Ga3) 2.19 5.66 -5.10 -4.75 -5.33 0.66", "O 106 (Ga2Zn) 2.34 5.42 4.94 4.61 5.12 0.33", "Ga 3 (4 O) 2.36 13.0 10.7 10.7 11.0 0.62", "Ga 41 (5 O) 2.59 -17.4 -10.0 -10.0 -10.3 0.87", "O 95 (Ga2Zn) 2.60 5.04 5.14 4.85 5.30 0.56", "O 123 (Ga3Zn, was Ga2Zn) 2.80 3.98 2.26 2.18 2.34 0.29", "O 126 (Ga3) 2.94 5.83 5.68 5.38 5.84 0.43", "Zn 51 (4 O) 2.98 16.1 20.3 20.6 20.7 0.81", "Ga 46 (4 O) 3.12 -18.7 15.7 15.6 16.5 0.91", "Zn 65 (4 O) 3.13 33.8 35.8 36.2 35.8 0.25", "O 112 (Ga2Zn) 3.14 3.03 -2.81 -2.68 -2.92 0.78", "O 94 (Ga2Zn) 3.28 5.57 5.81 5.49 5.97 0.41", "Ga 43 (4 O) 3.49 15.4 -17.5 -17.5 -18.3 0.79", "O 138 (Ga2Zn) 3.52 4.69 4.70 4.35 4.88 0.24", "Zn 62 (4 O) 3.55 11.5 12.5 12.7 12.7 0.54", "O 119 (Ga2Zn) 3.55 6.27 6.46 6.03 6.62 0.33", "Ga 13 (4 O) 3.71 18.6 20.3 20.4 21.2 0.62", "O 86 (Ga2Zn) 3.79 5.18 5.26 4.94 5.42 0.66", "O 91 (Ga3) 3.80 5.75 5.86 5.50 6.06 0.28", "O 118 (Ga2Zn) 3.83 5.52 5.55 5.16 5.74 0.60", "Ga 31 (4 O) 3.84 19.9 24.7 24.7 25.6 0.49", "O 157 (Ga2Zn) 3.90 -5.54 5.38 5.05 5.54 0.93"]}, "run_times": ["r²SCAN ground state, with core levels and field gradients, in VASP, 2 runs (168 to 169 atoms): 448 to 568 s each on 16 vCPUs (AMD EPYC, Intel Xeon).", "LAK ground state, with core levels and field gradients, in VASP (169 atoms): 497 s on 16 vCPUs (Intel Xeon).", "HSE06 ground state, with core levels and field gradients, in VASP (169 atoms): 4,937 s on 16 vCPUs (AMD EPYC)."]}